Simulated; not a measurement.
{"fragment": "SiHCl2", "formula": "SiHCl2", "covered_by": "CH2CHCH2*, 7 in the cell, or 4.4 a nm²", "face": "MnP-type RhSi(011)", "about": "Part of a network of reactions for the thermal atomic layer deposition of RhSi on itself. The slab was cut from the crystal at rev-vdW-DF2's lattice (a = 5.570, b = 3.107, c = 6.393 Å), and is 7.0 Å thick, with its lowest 50% of atoms held and Si outermost. In rev-vdW-DF2 it had the lowest surface energy of 38 endings of 9 low-index faces that aren't polar, each in its smallest cell, at chemical potentials midway between those of the film's equilibria with its two neighbouring solids. In rev-vdW-DF2's tests of this slab with Cl, CO and an adatom, a finer k-mesh than the energies' moved an energy of adsorption by up to 0.02 eV (1.2%), and more held layers by 0.05 eV (3.8%), where the percentages are of those energies' mean size. The film is taken to be this form of the crystal, though it may grow in another, or be amorphous.", "method": "Plane-wave PAW DFT in our DFT code. rev-vdW-DF2 made the structures and vibrations, from starts that learned potentials proposed, and r²SCAN+rVV10, optB88-vdW and RPBE are single points on those structures. optB88-vdW is close kin to rev-vdW-DF2, so their agreement shows little. RPBE has no dispersion, so it binds large fragments too weakly, to the slab and to each other. A star marks what is adsorbed. Energies are electronic, with no zero-point energy unless they say so. PET-MAD ran with D3 dispersion. The slab is Rh48Si48, with its lowest 48 atoms held, in a cell of 1.58 nm² by 25 Å, with a dipole correction. Its k-mesh is 2×2 shifted for structures and 2×2 shifted for energies, which are extrapolated from a Gaussian smearing of 0.2 eV. Each energy had a search for lower electronic states. rev-vdW-DF2's also tested for a magnet, and the other methods have spin only where it found one. In a bond or a structure the slab's atoms are marked (s) and the layer's (l), and z is from the slab's highest atom under the layer alone. Atoms count as bonded within 1.22 times the sum of their covalent radii plus 0.1 Å, and hollows of different stacking aren't told apart. Wavenumbers are with the slab held still, so by the reduced mass the stretch of a bond to one of its atoms is too low, by up to about half where that atom is much the lighter. The layer is held still too, so the stretch of a heavy atom's bond to one of its light atoms can be several times too low. The layer's copies are spectators, and whatever the equation names is added to them. Every structure has that same count, which stay whole on the slab but are arranged anew, and its energy is taken against the layer alone, as its own search arranged it, which needn't be the lowest way. What is added can squeeze the spectators into the rest of a small cell, which can cost more than on a wide face at this coverage. Only a metal atom that is added, bare or in a complex, may bond to spectators, and not if one of its ligands is their like. Any other bond to one counts as another species, and so as another step. Whether such a layer would form, or last at a process's temperature, isn't tested here.", "the_layer_alone_in_rev-vdW-DF2": {"copies_by_their_bonds": {"C to 1 Si": 4, "C to 1 Rh (×2); C to 1 Si": 2, "C to 1 Rh; C to 1 Si (×2)": 1}}, "known_errors": ["Against 9 binding energies of H, O and small molecules on Ru, Rh and Ir, derived from measurements, the mean absolute error was 0.33 eV (29% of the mean size) in rev-vdW-DF2, 0.49 (43%) in r²SCAN+rVV10, 0.33 (29%) in optB88-vdW and 0.29 (25%) in RPBE. In rev-vdW-DF2, all of them were too strong. RPBE's error is mostly that of NH₃ and two alkanes, which it binds too weakly or not at all. In rev-vdW-DF2, 7 differences between them of over 0.2 eV (0.61 on average) were 25% off, and 100% had the right sign. So rev-vdW-DF2 missed our pass mark (0.2 eV and 25%, with differences under 50% off and 85% right in sign). Trends between faces are barely tested. No measured case had a halogen, a precursor or a large ligand, or was on Mo or a compound.", "That check is of clean faces. Among spectators only two values were checked, water's binding among O on Ru and CO's barrier to burning among O on Rh (with 0.44 of a layer, against the measured 0.5), and the mean absolute error was 0.18 eV (20% of the mean size) in rev-vdW-DF2, 0.33 (37%) in r²SCAN+rVV10, 0.18 (21%) in optB88-vdW and 0.27 (30%) in RPBE. These are too few for a pass.", "A lower arrangement may exist. A fragment that is no step's reactant has seldom had such a start.", "Of 161 random states and tops on covered faces, a search twice as long from another seed found one lower by over 0.1 eV for 29 (18%), by 1.12 eV at most, and only a higher one for 25. It found one for 1 of the 2 that had none.", "In 14 random cases with no spin in the narrower cells, VASP's r²SCAN+rVV10 gave the saddles' heights over their two ends within 0.008 eV of this program's on average (1.0% of their mean size), and 0.04 eV at worst."], "search": "The learned potential PET-MAD relaxed 64 starts, and then 32 changes to the lowest. Some were set aside, as it bonded to a spectator (13 starts); it broke up (3 starts); two spectators came within bonding distance (1 start). Another learned potential relaxed the lowest again. DFT relaxed 4 of the proposed structures.", "reaction": "2 HCl(g) + SiH4(g) → SiHCl2* + 2.5 H2(g)", "its_energy_eV": {"covered": {"rev-vdW-DF2": -1.99, "r²SCAN+rVV10": -2.2, "optB88-vdW": -1.93, "RPBE": -0.32, "range": "1.88 eV, 117% of their mean size (0.27 eV without RPBE)", "signs": "agree"}, "clean": {"rev-vdW-DF2": -3.05, "r²SCAN+rVV10": -3.23, "optB88-vdW": -3.02, "RPBE": -2.01}}, "rise_from_the_clean_face_eV": {"rev-vdW-DF2": 1.05, "r²SCAN+rVV10": 1.02, "optB88-vdW": 1.09, "RPBE": 1.69, "range": "0.67 eV, 55% of their mean size (0.07 eV without RPBE)", "signs": "agree"}, "in_rev-vdW-DF2": {"bonded": "Si to 2 Rh; H to 1 Rh", "bonded_on_the_clean_face": "Cl to 1 Si; Si to 2 Rh; H to 1 Rh", "bonds_to_the_slab_Å": {"Si2–Rh(s)": [2.31, 2.42], "H3–Rh(s)": [1.75]}, "own_bonds_Å": {"Cl1–Si2": 2.09, "Si2–H3": 1.69, "Si2–Cl4": 2.15}, "bader_charge_e": 0.05, "bader_charges_e": {"Cl1": -0.73, "Si2": 1.92, "H3": -0.42, "Cl4": -0.71}, "work_function_eV": {"the_layer_alone": 4.34, "with_it": 4.49}, "wavenumbers_cm-1": "67 94 122 138 151 235 294 425 507 579 1056 1510", "to_the_nearest_spectators_Å": ["Cl4–H(l) 2.59", "Cl1–H(l) 2.65", "Cl4–H(l) 2.83"], "structure_Å": "Cl1 0.00 0.00 2.67; Si2 -0.62 -1.24 1.10; H3 -2.28 -0.91 1.10; Cl4 -0.89 -3.04 2.24; Rh(s) 0.47 -1.46 -0.92; Rh(s) -2.16 -0.41 -0.57; H(l) 1.46 -4.10 2.02; H(l) 1.86 1.84 2.24; H(l) -1.61 -5.75 1.85"}, "doubts": ["Some of these results are doubtful; see the notes after them."], "notes_on_the_results": {"doubts": ["In rev-vdW-DF2 4 of 5 starts of SiHCl2* on the clean face didn't stay as they were. The lowest of those became SiHCl* + Cl*, 0.38 eV below the given state, which may be short-lived."]}, "run_times": ["a search for a fragment's layers with the learned potential PET-MAD (208 atoms): 9,397 s on 16 vCPUs (AMD EPYC).", "anneals by molecular dynamics, and relaxations with a learned potential, and not DFT (152 atoms): 125 s on one shared H100.", "relaxations with a learned potential, and not DFT, 2 runs (152 to 156 atoms): 1 to 3 s each on one shared H100.", "rev-vdW-DF2 relaxation of a slab in our DFT code, 9 runs (152 to 156 atoms): 152 to 674 s each on 16 vCPUs (AMD EPYC, Intel Xeon).", "rev-vdW-DF2 single point on a slab in our DFT code, with a search for lower electronic states, 3 runs (152 to 156 atoms): 43 to 335 s each on 16 vCPUs (AMD EPYC).", "a search for a fragment's poses with the learned potential PET-MAD (100 atoms): 365 s on 16 vCPUs (Intel Xeon).", "a search for a fragment's poses among spectators with the learned potential PET-MAD (156 atoms): 751 s on 16 vCPUs (AMD EPYC).", "r²SCAN+rVV10 single point on a slab in our DFT code, with a search for lower electronic states, 2 runs (152 to 156 atoms): 189 to 252 s each on 16 vCPUs (AMD EPYC).", "optB88-vdW single point on a slab in our DFT code, with a search for lower electronic states, 2 runs (152 to 156 atoms): 68 to 75 s each on 16 vCPUs (AMD EPYC, Intel Xeon).", "RPBE single point on a slab in our DFT code, with a search for lower electronic states, 2 runs (152 to 156 atoms): 49 to 123 s each on 16 vCPUs (AMD EPYC, Intel Xeon).", "rev-vdW-DF2 force constants of an adsorbate by finite differences in our DFT code (156 atoms): 562 s on 16 vCPUs (AMD EPYC)."]}